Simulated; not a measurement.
{"formula": "CaBiSbO6", "space_group": "P-31c", "property": "Seebeck coefficient against doping and temperature", "of": {"carriers": "electrons"}, "method": {"name": "Boltzmann equation at a constant relaxation time, on r²SCAN's bands with spin–orbit coupling", "program": "The DFT code and BoltzTraP2 26.3.1", "known_error": "In our only tests with gaps over 1 eV in r²SCAN, on three oxides and TiCoSb, whose gaps reach 2.2 eV, it fell short of all 14 measured coefficients, typically by a third. Our checks add no k-points between the lines that a note describes, so a value can occasionally be off by several times what they show, above all where many bands cross near an edge, as in a supercell."}, "notes": ["Each mass is that of one parabolic band with as many electrons and the same conductivity or Seebeck coefficient.", "The values without an axis are for grains of all orientations side by side.", "While one sign of carrier conducts, the coefficient depends on how the relaxation time changes with energy, and not on its length. The second set of values has scattering in proportion to the density of states, which in doped crystals missed measurements by more, nearly always falling short, and sometimes had the wrong sign.", "The highest power factor is sought among the dopings of 10¹⁷ to 10²¹ per cm³ that give the coefficient the carriers' own sign, and leave the Fermi level within 0.5 eV of the gap.", "Doping only moves the Fermi level in the static crystal's bands, which is crude at 10²¹ per cm³. Phonon drag and polarons are left out, and whether the crystal can be so doped or so heated isn't calculated.", "The remaining notes are on the crystal's structure and ground state.", "The gap in r²SCAN is typically 20 to 30% too narrow, by our tests."], "values": {"net_doping_per_cm3": [1e+18, 1e+19, 1e+20, 1e+21], "seebeck_coefficient_microvolt_per_K": {"300 K": [-397, -207, -67, null], "600 K": [-490, -295, -124, null], "900 K": [-546, -350, -168, -48]}, "seebeck_coefficient_with_scattering_by_density_of_states_microvolt_per_K": {"300 K": [-348, -162, -36, null], "600 K": [-435, -240, -75, null], "900 K": [-486, -289, -109, 15]}, "seebeck_coefficient_by_axis_microvolt_per_K": {"a": {"300 K": [-398, -208, -68, null], "600 K": [-491, -296, -125, null], "900 K": [-548, -352, -170, -54]}, "c": {"300 K": [-396, -206, -65, null], "600 K": [-486, -291, -120, null], "900 K": [-540, -343, -160, null]}}, "conductivity_over_relaxation_time_1e18_per_ohm_m_s": {"300 K": [0.058, 0.57, 5.1, null], "600 K": [0.053, 0.53, 4.8, null], "900 K": [0.049, 0.48, 4.5, 26]}, "conductivity_over_relaxation_time_by_axis_1e18_per_ohm_m_s": {"a": {"300 K": [0.066, 0.65, 5.8, null], "600 K": [0.061, 0.6, 5.5, null], "900 K": [0.056, 0.55, 5.2, 32]}, "c": {"300 K": [0.043, 0.42, 3.6, null], "600 K": [0.039, 0.38, 3.4, null], "900 K": [0.035, 0.34, 3.1, null]}}, "fermi_level_above_the_conduction_band_bottom_eV": {"300 K": [-0.05, 0.02, 0.15, null], "600 K": [-0.17, -0.04, 0.13, null], "900 K": [-0.3, -0.12, 0.1, 0.5]}, "conductivity_mass_in_electron_masses": {"300 K": [0.49, 0.49, 0.55, null], "600 K": [0.53, 0.53, 0.58, null], "900 K": [0.58, 0.58, 0.63, 1.1]}, "seebeck_mass_in_electron_masses": {"300 K": [0.47, 0.47, 0.49, null], "600 K": [0.49, 0.49, 0.5, null], "900 K": [0.5, 0.5, 0.52, 0.54]}, "highest_power_factor_over_relaxation_time_1e10_W_per_m_K2_s": {"300 K": 2.8, "600 K": 7.4, "900 K": 13}, "doping_at_that_power_factor_per_cm3": {"300 K": 3e+19, "600 K": 8e+19, "900 K": 1e+20}, "seebeck_coefficient_at_that_power_factor_microvolt_per_K": {"300 K": -136, "600 K": -138, "900 K": -147}, "gap_of_these_bands_eV": 2.24}, "structure": {"cell": {"a": 5.399, "c": 10.014}, "sites": [["Ca", "2b", 0, 0, 0], ["Bi", "2c", "1/3", "2/3", 0.25], ["Sb", "2d", "2/3", "1/3", 0.25], ["O", "12i", 0.0154, 0.3719, 0.6386]], "relaxed_in": "r²SCAN", "starting_structure": "a calculated one from the Alexandria database"}, "ground_state": {"method": "r²SCAN", "program": "dft", "energy_above_hull_meV_per_atom": 40, "magnetic_order": "none"}, "notes_on_the_results": {"notes": ["The bands have a gap of 2.24 eV, against a gap of 2.21 eV without spin–orbit coupling.", "Within 0.3 eV of their bottom, the conduction bands have minima at Γ (one valley).", "The sums count the calculated bands' states within 1.2 eV of the band edges, with BoltzTraP2's limit on the Fermi function's argument (fd._FD_XMAX) set to 60. For the second set, our script finds the mean squared velocity at each energy in bins of 0.005 meV, on up to eight randomly shifted k-meshes.", "BoltzTraP2 interpolated the bands from 198 k-points that symmetry leaves distinct, and misses further points near the edges by about 2 meV. The crystal's lattice planes lie up to 10.0 Å apart, so each k-point near a band edge was put on a line of 16 across the zone, at right angles to those planes. As a check, the sums were repeated with lines of half as many, and with a Fourier series that is smoother from one line to the next, each time with other random shifts. That changes the given tables of Seebeck coefficients and conductivities by 2% or less, with a coefficient's size taken as at least 86 μV/K and at most 500. Any that it changes by over 5%, or doesn't give, is null, as is an axis's coefficient wherever its conductivity is. So is any mass or power factor that rests on one, or itself changes by over 10%, or whose best doping isn't settled.", "A Seebeck coefficient is also null where the Fermi level would lie over 0.5 eV beyond the gap, which wasn't calculated."]}, "run_times": {"this_property": ["r²SCAN+SOC single point with band energies, 3 runs (18 atoms, 48 k-points): from 15 s (bands at 6 k-points) to 41 s (bands at 66 k-points) on 16 vCPUs (Intel Xeon), summing to 86 s.", "r²SCAN+SOC single point with band energies (18 atoms, 48 k-points, bands at 144 k-points): 96 s on 16 vCPUs (Intel Xeon).", "BoltzTraP2, band interpolation and Boltzmann transport, 3 runs (18 atoms, 18 bands): from 21 s (198 irreducible k-points) to 24 s (110 irreducible k-points) on 4 vCPUs (AMD EPYC), summing to 69 s.", "BoltzTraP2, band interpolation and search for valleys (18 atoms, 18 bands, 60 irreducible k-points): 2 s on 4 vCPUs (AMD EPYC).", "Together these used 53 vCPU-minutes."]}}